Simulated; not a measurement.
{"formula": "ZnIn2SnP4", "space_group": "I-42m", "property": "point defect", "of": {"defect": "C on P's site"}, "method": {"name": "HSE06 supercell at one k-point, with the atoms held where r²SCAN left them after a search in PBEsol, and corrected for its size", "program": "VASP 6.6.1, with our DFT code for the band gap and the permittivities, and pydefect 0.10.1 for the correction", "known_error": "Only two deep acceptors' levels were checked, which were 0.06 and 0.13 eV deeper than measured."}, "notes": ["Only the nearest neighbours are listed, so longer bonds may be left out.", "A shallow level's depth isn't the hybrid's own, since the model takes its mass and permittivity from the study in r²SCAN."], "structure": {"cell": {"a": 5.775, "c": 11.587}, "sites": [["Zn", "2a", 0, 0, 0], ["In", "4d", 0, 0.5, 0.25], ["Sn", "2b", 0, 0, 0.5], ["P", "8i", 0.2401, 0.2401, 0.1189]], "relaxed_in": "r²SCAN", "starting_structure": "a calculated one, made by putting other elements into a structure from the Materials Project or the Crystallography Open Database and relaxing it with the learned potential PET-OMat"}, "values": {"host_band_gap_eV": 1.46, "stable_charges": [0, -1], "transition_levels": [{"charges": "0/-1", "above_valence_band_eV": 0.03, "below_conduction_band_eV": 1.42, "kind": "shallow acceptor"}]}, "ground_state": {"method": "r²SCAN", "program": "our DFT code", "energy_above_hull_meV_per_atom": 8, "magnetic_order": "none"}, "notes_on_the_results": {"notes": ["Charges from +3 to −1 were calculated, in a supercell of 48 atoms whose images lie 10.8 Å apart. There, at one mean-value k-point, away from Γ, VASP relaxed 16 defect structures with PBEsol, and then, with r²SCAN, the best at each charge that the defect held. A relaxation stops, often at its first step in the second functional, once it is predicted to gain under 4 meV more in the first or 8 meV in the second, and that gain is counted. One that runs out of steps may have up to 50 meV left. The size correction (after Kumagai and Oba) uses a static permittivity of 12.8.", "VASP then ran HSE06 on two of the defect's structures and on the perfect cell, with the atoms held. Those are the states that were stable in r²SCAN or might become so, and the hybrid hasn't tested any other charge. The valence-band top is the perfect cell's highest level, moved by r²SCAN's step from its k-point to the true top, and the gap of 1.5 eV is HSE06's by our DFT code. These values leave out spin–orbit coupling, which narrows the ground state's gap by 0.03 eV.", "As the Fermi level rises through the gap, the defect's charge goes from 0 to −1. (0/−1) is shallow: no deeper state of its hole was found, and a hydrogen-like model with a calculated band mass of 0.41 free-electron masses binds it by roughly 0.034 eV. No positive state was found to be stable in the gap.", "Counting from the valence-band top, the study from r²SCAN's energies, in the same gap, has (0/−1) shallow, about 0.034 eV from the valence-band top by a hydrogen-like model.", "At a charge of −1, it has 1 Zn at 2.06 Å, 1 Sn at 2.18 Å and 2 In at 2.23 Å, where P had 1 Zn at 2.40 Å, 1 Sn at 2.53 Å and 2 In at 2.55 Å.", "The remaining notes are on the crystal's structure and ground state.", "At its size, the gap in r²SCAN is typically 20 to 40% too narrow, by our tests, and can be under half the real one."]}, "run_times": {"this_property": ["Our DFT code, r²SCAN single point (8 atoms, 75 k-points): 7 s on 4 vCPUs (AMD EPYC).", "Our DFT code, HSE06 single point with band energies (8 atoms, 75 k-points, bands at 3 k-points): 55 s on 16 vCPUs (AMD EPYC).", "Our DFT code, r²SCAN single point with band energies (8 atoms, 5×5×5 k-mesh, bands at 4 k-points): 8 s on 4 vCPUs (AMD EPYC).", "Our DFT code, r²SCAN DFPT Γ-point phonons, permittivity and Born charges with their ground state (8 atoms, 147 k-points, 8×8×8 k-mesh for the density and further k-points of its own for the field's response): 92 s on 16 vCPUs (AMD EPYC).", "pydefect, finite-size charge corrections, 18 runs: 2 to 4 s each on 4 vCPUs (AMD EPYC), summing to 52 s.", "Its runs, timed or not, include those on the perfect crystal, and the semilocal search for the defect's structures."]}}